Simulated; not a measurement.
{"formula": "Tl3CeBr6", "space_group": "P2_1/c", "property": "magnetic ground state among collinear orders", "method": {"name": "r²SCAN+U (U = 1 eV on Ce)", "program": "dft", "known_error": "On oxides and halides of Ce and uranium we have tested it on only two measured magnets, which are too few to give its error."}, "notes": ["The moments are spins alone, and a site's is that within a sphere whose radius is about 0.4 of its atom's shortest bond.", "The values with spin–orbit coupling rest on a further run, with no atom moved and the spins started along c. All the others leave it out. A small change in Ce's spin doesn't show that the coupling matters little.", "The electrons with a U may settle in several states, and this is the lowest that a search found in this cell. The moment on Ce is the spin alone, without the orbital moment, which opposes the spin and is usually larger.", "In our tests on UO₂, CeO₂ and CeF₃, the gap in r²SCAN+U was about 1 to 3 eV too narrow (against the measured gaps in Chen and Kaltsoyannis, J. Phys. Chem. C 126, 11426, 2022; Lukens et al., Chemical Science, 2023; and Itoh et al., Journal of Luminescence, 2009)."], "caution": "Some of these results are doubtful; see the notes after them.", "values": {"magnetic_order": "ferromagnetic", "kind_of_order_is_decided_in_this_method": false, "net_moment_μB_per_formula_unit": 1.0, "magnetisation_T": 0.031, "site_moments_μB": {"Ce": 1.01}, "with_spin_orbit": {"sizes_of_spin_moments_μB": {"Ce": 1.0}, "net_spin_moment_μB_per_formula_unit": 0.99}, "without_it_on_the_same_k_points": {"sizes_of_spin_moments_μB": {"Ce": 1.01}, "net_spin_moment_μB_per_formula_unit": 1.0}}, "structure": {"cell": {"a": 7.733, "b": 8.691, "c": 13.078, "beta": 121.07}, "sites": [["Tl", "2a", 0, 0, 0], ["Tl", "4e", 0.1964, 0.0901, 0.7348], ["Ce", "2d", 0.5, 0, 0.5], ["Br", "4e", 0.1354, 0.1651, 0.4499], ["Br", "4e", 0.2629, 0.7161, 0.4177], ["Br", "4e", 0.4147, 0.0664, 0.2594]], "relaxed_in": "r²SCAN+U (U = 1 eV on Ce)", "starting_structure": "a calculated one from the Open Quantum Materials Database"}, "ground_state": {"method": "r²SCAN+U", "program": "dft", "energy_above_hull_meV_per_atom": 27}, "notes_on_the_results": {"notes": ["The magnetic order is undecided, since the lowest states are too close to rank with confidence. One of them has opposed spins and no net moment, and the values are for another. The spins lie 7.7 Å or more apart and hardly couple, so they would be paramagnetic at all but the lowest temperatures.", "This is the lowest state found from seven collinear starts. With the full k-points, and relaxed only where that promised a gain, the best other state, in which the share of Ce–Ce pairs that are opposed is none at 7.73 Å and all at 7.85 Å, lies within 0.1 meV per Ce of it."]}}